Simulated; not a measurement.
{"formula": "GaTaO4", "space_group": "P2/c", "property": "point defect", "of": {"defect": "Ta on Ga's site"}, "method": {"name": "r²SCAN supercell at one k-point, searched from several starting structures in PBEsol, relaxed in VASP, given its energies by single points in our DFT code, corrected for its size, and set against HSE06's band edges, with VASP's changes of energy in a larger supercell of 192 atoms", "program": "VASP 6.6.1 for the supercells' structures, with our DFT code for their energies, our DFT code for the band edges and the permittivity, and pydefect 0.10.1 for the correction", "known_error": "This sort of defect wasn't checked systematically, but donors' levels deeper than 0.1 eV were 0.4 eV from measured ones on average, and anion vacancies' 0.6 eV; formation energies were 0.5 eV off for Schottky and Frenkel pairs, nearly all in halides, and a like calculation of neutral oxygen vacancies was 0.8 eV off; those tests had no larger supercell. All those tests but the oxygen vacancies' had VASP's energies for the supercells, and not our DFT code's. The cells weren't relaxed again in our DFT code, which would usually change the energies only slightly."}, "notes": ["Charges from +2 to −2 were calculated, in a supercell of 96 atoms whose images lie 10.7 Å apart. There, at one mean-value k-point, away from Γ, VASP relaxed 26 defect structures with PBEsol, and then, with r²SCAN, the best at each charge that the defect held. A relaxation stops, often at its first step in the second functional, once it is predicted to gain under 4 meV more in the first or 8 meV in the second, and that gain is counted. One that runs out of steps may have up to 50 meV left. The size correction (after Kumagai and Oba) uses a static permittivity of 19 to 26 by axis.", "Where Ta has a partly filled d or f shell, its levels are less sure, since r²SCAN misplaces such a shell.", "Each charge's spin was chosen at a k-point that splits degenerate levels, and in PBEsol unless another came close there, so a higher one may be the true one. Only the nearest neighbours are listed, so longer bonds may be left out. In such a compound of Ta, HSE06's gap may be too wide as well as too narrow, and the levels' depths err with it. The edges' error also passes into the formation energies of charged states, and of those with a shallow or localised carrier.", "The remaining notes are on the crystal's structure and ground state.", "In a wide-gap oxide of Ti, V, Nb, Ta, Mo or W, the gap in r²SCAN is typically 0 to 15% below the measured edge of absorption, by our tests."], "caution": "Some of these results are doubtful; see the notes after them.", "structure": {"cell": {"a": 4.595, "b": 5.574, "c": 4.966, "beta": 90.53}, "sites": [["Ga", "2e", 0, 0.1617, 0.25], ["Ta", "2f", 0.5, 0.6797, 0.25], ["O", "4g", 0.229, 0.1139, 0.9206], ["O", "4g", 0.2718, 0.386, 0.4194]], "relaxed_in": "r²SCAN", "starting_structure": "a calculated one from the Materials Cloud three-dimensional crystals database, as copied in the data set Massive Atomic Diversity"}, "values": {"host_band_gap_eV": 5.14, "stable_charges": null, "transition_levels": [{"charges": "+2/+1", "above_valence_band_eV": null, "below_conduction_band_eV": null}, {"charges": "+1/0", "above_valence_band_eV": null, "below_conduction_band_eV": null}], "formation_energy_with_fermi_level_at_valence_band_top_eV": {"+2": -7.11, "+1": null, "0": 1.93}, "formation_energy_with_fermi_level_in_mid_gap_eV": -1.96, "growth_for_these_energies": {"favours_the_defect": "most", "chemical_potentials_from_elements_at_0_K_eV": {"Ta": -1.97, "Ga": 0.0}, "in_equilibrium_with": ["elemental Ga", "solid Ta₂O₅ (structure by analogy)"]}, "opposite_growth": {"chemical_potentials_from_elements_at_0_K_eV": {"Ta": -8.16, "Ga": -3.57}, "in_equilibrium_with": ["O₂ gas at 1000 K and 1 bar", "solid Ga₂O₃ from the Materials Project"], "adds_to_formation_energy_eV": 2.62}, "unpaired_electrons": {"+2": 0, "+1": 1, "0": 2}}, "ground_state": {"method": "r²SCAN", "program": "our DFT code", "energy_above_hull_meV_per_atom": 0, "magnetic_order": "none"}, "notes_on_the_results": {"notes": ["Aligned by the mean electrostatic potential, HSE06's valence-band top lies 0.75 eV below r²SCAN's, and its conduction-band bottom 0.32 eV above r²SCAN's, whose gap is 4.07 eV with the supercell's settings. These values leave out spin–orbit coupling, which hardly changes the ground state's gap. Unless it is said below, a deep level stays put while those edges move, so its depth changes by that edge's shift.", "The formation energies and levels are from single points in our DFT code with r²SCAN, at the same k-point, on the structures that VASP relaxed: the perfect cell's and the defect's at charges of +2, +1, 0, −1 and −2, and also as the trapped electron distorts it. The elements' energies are our DFT code's too, as the chemical potentials are. The structures, the spins, the orbitals that decide which states count, the changes in the larger supercell and the relaxation that follows a capture are VASP's. So are r²SCAN's own gap and band edges above.", "With r²SCAN, VASP also relaxed the states that are stable or nearly so in a larger supercell, of 192 atoms whose images lie 13.5 Å apart, and corrected them likewise. That changed their energies by +0.04 eV at +2, +0.03 eV at +1, 0.00 eV at +1 with the electron trapped and −0.01 eV at 0. The results include those changes, while the structures, the relaxation that follows a capture and any other state's energy are the first cell's. Counting from the valence-band top, the first cell alone gave (+2/+1) at 4.17 eV; (+1/0) unsettled at 4.92 eV. Not all of that is settled.", "The charges' crossing (+2/0) lies 4.52 eV above the valence-band top.", "At a charge of +2, it has 6 O at 1.92 to 2.08 Å, where Ga had 6 O at 1.95 to 2.04 Å. At a charge of 0, with two unpaired electrons and 37% of the atoms' spin on one Ta, it has 6 O at 1.99 to 2.06 Å, where Ga had 6 O at 1.95 to 2.04 Å. At a charge of +1 the defect has the localised electron. 64% of its orbital is on one Ta, with 7% on another Ta nearby. The first Ta's 6 bonds to O, of 1.92 to 2.08 Å, change by between −0.01 and +0.09 Å.", "The following capture's numbers are only for information, and aren't settled, since the energy of one of its two charges isn't. At a charge of +1 the defect can capture a hole from the valence-band top, which frees 4.12 eV. The atoms then move, by 1.6 amu^½ Å in mass-weighted distance, and give 0.76 eV to phonons, so the emission peaks at 3.36 eV. Of that relaxation, 0.34 eV is the correction for the cell's size, mostly for the ions' polarisation beyond it. The motion and its forces are only those within the cell. By the forces that set off that motion, the phonons' mean energy is 85 meV, and so the Huang–Rhys factor is 9.0. That makes the band 0.60 eV wide at half its height in the cold, and 0.62 eV at 300 K. The two states' parabolas cross 3.7 eV up, which is the classical barrier to capture without light. Any error in HSE06's gap passes into these energies.", "At a charge of +1 the electron settles deeply on Ta, whose empty d levels r²SCAN may put far too low, so that charge's energy and levels aren't settled.", "These numbers aren't settled, and are only for information. The charges that came out stable are +2, +1 and 0. With the Fermi level at the valence-band top, the formation energy came out at −2.98 eV at a charge of +1. A localised carrier's energy is from an orbital of the distorted cell without it, and moves with its band edge from r²SCAN to HSE06. Counted from the valence-band top, the runs put the level (+2/+1) at 4.12 eV and the level (+1/0) at 4.91 eV.", "O₂ is taken as no richer than at 1000 K and 1 bar, and all else is at 0 K. With the Fermi level less than 3.55 eV above the valence-band top its energy is below zero, so it would form until it had pushed the Fermi level back."]}, "run_times": {"this_property": ["Our DFT code, r²SCAN single point (12 atoms, 72 k-points): 7 s on 4 vCPUs (Intel Xeon 6975P-C).", "Our DFT code, HSE06 single point with band energies (12 atoms, 48 k-points, bands at 11 k-points): 92 s on 16 vCPUs (AMD EPYC).", "Our DFT code, r²SCAN single point with band energies (12 atoms, 160 k-points, bands at 4 k-points): 10 s on 4 vCPUs (AMD EPYC).", "Our DFT code, r²SCAN DFPT Γ-point phonons, permittivity and Born charges with their ground state (12 atoms, 72 k-points, further k-points of its own for the field's response): 22 s on 16 vCPUs (AMD EPYC).", "pydefect, finite-size charge corrections, 30 runs: 2 to 6 s each on 4 vCPUs, summing to 89 s.", "Our DFT code, r²SCAN single point, 7 runs (96 atoms, 1 k-point): from 24 s (charged cell) to 80 s (spin-polarised) on 4 vCPUs (Intel Xeon), summing to 6.5 min.", "Our DFT code, r²SCAN single point with band energies (12 atoms, 160 k-points, bands at 18 k-points): 16 s on 4 vCPUs (Intel Xeon).", "Its runs, timed or not, include those on the perfect crystal, and any on an element, but not those behind its hull of competing phases."]}}